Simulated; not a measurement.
{"formula": "La2AgP2O", "space_group": "C2/m", "property": "elastic stiffness", "method": {"name": "r²SCAN, from the stresses under strains of about 1% with the atoms relaxed, at 0 K", "program": "dft", "known_error": "In our tests of r²SCAN on semiconductors and insulators without moments, the bulk modulus was typically 6% from the measured one (167 crystals), and the shear modulus 4%, mostly too high (57)."}, "notes": ["The constants are the independent ones, in Voigt's notation, with x along a and y in the plane of a and b.", "The first three moduli are a polycrystal's, as Hill's means of Reuss's and Voigt's bounds, and they give the sound speeds and the Debye temperature. The hydrostatic bulk modulus is a single crystal's, in the limit of zero pressure. The minimum conductivity is Cahill's estimate of what vibrations alone would carry in the same solid fully disordered, at high temperature, and isn't the crystal's.", "An elastically stable crystal can still have unstable vibrations.", "The remaining notes are on the crystal's structure and ground state.", "r²SCAN puts Cu's and Ag's filled d levels too high, so such a compound's gap is typically 0.6 to 1.1 eV too narrow, and can close."], "structure": {"cell": {"a": 15.312, "b": 4.34, "c": 10.157, "beta": 131.01}, "sites": [["La", "4i", 0.1339, 0, 0.3119], ["La", "4i", 0.1726, 0, 0.7307], ["Ag", "4i", 0.4109, 0, 0.1223], ["P", "4i", 0.1517, 0, 0.0312], ["P", "4i", 0.454, 0, 0.55], ["O", "4i", 0.278, 0, 0.6286]], "relaxed_in": "r²SCAN", "starting_structure": "a calculated one, made by putting other elements into a structure from the Materials Project or the Crystallography Open Database and relaxing it with the learned potential PET-OMat"}, "values": {"bulk_modulus_GPa": 83.7, "shear_modulus_GPa": 36.0, "young_modulus_GPa": 94.5, "poisson_ratio": 0.31, "elastically_stable": true, "elastic_constants_GPa": {"C11": 113, "C12": 59.2, "C13": 38.9, "C22": 177, "C23": 63.8, "C33": 169, "C44": 43.5, "C55": 21.3, "C66": 35.5, "C15": -12.2, "C25": 5.7, "C35": 2.2, "C46": -12.1}, "density_g_per_cm3": 6.05, "hydrostatic_bulk_modulus_GPa": 80.4, "bulk_modulus_bounds_GPa": [80.4, 87.0], "shear_modulus_bounds_GPa": [32.2, 39.9], "universal_anisotropy_index": 1.3, "bulk_over_shear_modulus": 2.32, "young_moduli_along_x_y_z_GPa": [81.8, 129, 142], "linear_compressibilities_along_x_y_z_per_TPa": [6.93, 1.95, 3.55], "longitudinal_sound_speed_km_per_s": 4.67, "transverse_sound_speed_km_per_s": 2.44, "mean_sound_speed_km_per_s": 2.73, "debye_temperature_K": 294, "minimum_lattice_thermal_conductivity_W_per_m_K": 0.69}, "ground_state": {"method": "r²SCAN", "program": "dft", "energy_above_hull_meV_per_atom": 6, "magnetic_order": "none"}, "run_times": {"this_property": ["r²SCAN relaxation in a fixed cell for the elastic constants, 9 runs (12 atoms, 13×13×13 k-mesh): from 3.4 min (4 steps) to 17 min (10 steps) on 16 vCPUs (AMD EPYC), summing to 95 min.", "r²SCAN single point for the elastic constants (12 atoms, 13×13×13 k-mesh): 67 s on 16 vCPUs (AMD EPYC).", "Together these used 26 vCPU-hours."]}}